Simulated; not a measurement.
{"film": "Ir", "face": "Ir(111)", "precursor": "Ir(Me-amd)(CO)2", "co_reactants": ["(CH3)2NNH2"], "abbreviations": {"HMe-amd": "N,N'-dimethylacetamidine, C4H10N2", "Me-amd": "N,N'-dimethylacetamidinate, C4H9N2"}, "about": "A calculated cycle of thermal atomic layer deposition (ALD), in growth on one face of the film itself, so it says nothing of nucleation on another material. Its values are calculated, and use a measurement only where they say so. The precursor and the process may never have been tried, and volatility wasn't calculated. * marks an adsorbed species, (g) a gas and (s) a solid. Formulas show which atoms are joined, and no multiple bonds.", "caveat": "In rev-vdW-DF2's tests of this slab with Cl, CO and an adatom, a finer k-mesh than the energies' moved an energy of adsorption by up to 0.02 eV (1.0%), a wider cell (where the site was the same) by 0.05 eV (2.3%), and more held layers by 0.06 eV (2.9%), where the percentages are of those energies' mean size.", "series": ["Thermal ALD on Ir(111) with (CH3)2NNH2, in which the metal's precursor changes", "Thermal ALD on Ir(111) from Ir(Me-amd)(CO)2, in which the co-reactant changes", "Thermal ALD from Ir(Me-amd)(CO)2 and (CH3)2NNH2, in which the film or its face changes"], "conditions": "Ir(Me-amd)(CO)2 at 10 Pa for 2 s, then (CH3)2NNH2 at 100 Pa for 10 s, each followed by 5 s in vacuum.", "method": {"slab": "The slab was cut from the crystal at rev-vdW-DF2's lattice (a = 3.859 Å), and is 11.1 Å thick, with its lowest 67% of atoms held.", "dft": "Plane-wave PAW DFT in our DFT code. Each adsorbed fragment and each step was calculated alone on a slab about 11 to 14 Å wide. Learned potentials proposed poses and paths, and rev-vdW-DF2 gave the structures and the adsorbates' harmonic vibrations. r²SCAN+rVV10, optB88-vdW and RPBE are single points on those. optB88-vdW is close kin to rev-vdW-DF2, so their agreement shows little. RPBE has no dispersion, and can leave a molecule unbound on those structures, which acts as a false barrier to its landing, so its kinetics means little for bulky precursors.", "network": "The steps were listed by rule: the loss of each ligand, the scissions of small fragments, chosen transfers of H and of ligands, and the ways to volatile products. A step outside that list may be faster. A metal complex or silane that any of our cycles doses is taken only in the pose in which it lands, even where a step makes it on the face. Some have a form that is lower by 0.2 to about 2 eV, so such a step can be far too slow. A larger ligand breaks down only by the one or two routes that a rough search with the learned potential PET-MAD found easiest, and takes H in one order. That choice matters: for one Ru precursor, adding other cycles' carbon fragments cut the growth 7 to 600 times, and the precursor's own deposition thousands of times.", "rates": "Harmonic transition-state theory, on the adsorbates' own modes less a saddle's lowest, with those under 50 cm⁻¹ raised to that, and ideal gases with their full entropy. There's no tunnelling, and equivalent paths count once. Diffusion and a molecule's landing in its adsorbed state are assumed to have no barrier. An atom joins or leaves a solid, with no barrier, as a bare adatom. On a flat face a lone one usually lies well above the solid, so the last ligand may leave more easily at a real step or island. A metal atom can also do so with one of the face's O, as at a kink, and in a further run with one halogen. Either can give etching, which may or may not be real. Where DFT's layers of a compound film's own elements, or of Al or Zn, gather into islands, atoms also pass straight between those and the solids, which can speed etching as well as growth, though a step's values are a lone adatom's. Other atoms first have to leave theirs.", "simulation": "Our own mean-field rate equations, with 15 sites a nm² and nothing fitted to measurements, ran from the clean face for up to 100 cycles. Residues can go on building up for thousands, so even a growth that isn't marked as still changing may later fall, or stop. By-products never return, one with a metal, Si or B but no C or H leaves no faster than its vapour pressure in that functional allows (where it isn't also a reactant, and the calculated solids and 100 Pa of O2 can make it up; RPBE's is often many powers of ten above the others', and can give false etching), and the face keeps its structure. In a cycle, residues stay on top and block the face, and a solid that their chemical potentials favour is only noted. The precursor was also run by itself, on the steps that all its cycles on this face share, and once more with its metal's carbides, nitrides, oxides and phosphides free to grow and one atomic layer of the film within reach. Any carbon of its own can also become graphite, with no barrier, in a third such run, and in no other. In those three its own O, and its N except on a nitride, are crowded as its other fragments are. No other solid has a surface of its own, so the model can miss the growth of an oxide that ends a real window. The cycles ended sooner only where they repeated exactly, or were very slow to integrate. Any others are marked as still changing if their deposit varied by over 5% plus 0.005 atoms a nm² in the last 30, unless they swing. A swing's mean can depend on the time steps. Bare foreign adatoms that are under 1e-20 a site name no solid, unless the face also holds islands of them, or bare carbon chains.", "crowding": "A fragment's binding weakens as in DFT's layers of it, or of one with the same two or more atoms other than H, and steeply beyond the densest, which a small cell can make too sharp for a large ligand. Any other, and NH3, is raised by the layer's spreading pressure times its van der Waals footprint, and if it's volatile by at most its binding. Any attraction in DFT's layers is left out, unless single atoms gather into islands. A gas with a calculated vapour pressure counts as volatile above 1e-4 Pa, a sharp switch that can itself start or stop the growth. Only this cycle's own layers lend their curves, so another cycle on this face may crowd the same fragment differently. A molecule that may lie on top of the layer takes almost no room, so one that evaporates slowly can pile up past a layer. A metal complex's saddle is raised as its reactants are, and any other by the mean of its two sides. There are no hydrogen bonds between unlike species, so NH3 and H2O are hindered too much. In 5678 of our rev-vdW-DF2 calculations of a fragment or a saddle in a layer of another, made after this rule was chosen, the mean rise was 0.52 eV, and 0.80 eV by this rule, whose mean error was 0.50 eV (77% of the rises' mean size). 40% of those layers were of O, CO, Cl or F, and 75% on pure metals. A full layer can jam, since a step's products need their whole size in it, which can give a false lack of growth. Growth can be very sensitive to those sizes: making one residue 7% smaller cut one cycle's a hundredfold, and giving fragments that differ only in H their own sizes, in place of one, moved some onsets by over 200 K, in several functionals alike. The model also assumes that H crowds only H, that bare metal atoms crowd only each other, that a co-reactant's own O, N, halogen, Si, B, Al or Zn species crowd only each other (but for O beside a halide or oxide precursor), and that all the rest crowd each other. In DFT's layers those groups do crowd each other. The assumption stands in for a real layer's defects and for reactions on top of it, so the groups' amounts can add up to more than a real face holds. One further run has a single group. Where a layer was calculated in two cells, and its lone fragment binds more strongly in the wider one than in the narrower, that gain is left out, as is any smaller repulsion."}, "checks_against_measurements": ["This model missed our pass mark against published processes (70% of each outcome right, and temperatures within 50 K, better than guessing their median and 75% in order). So did an earlier version, whose cases guided its changes. It ran at its own doses, on flat faces, and is fitted to no case, but wasn't built blind to any. Growth counted, self-limited or not, at any temperature that the paper tried, unless one foreign solid stayed favoured. The figures are rev-vdW-DF2's. Its new cases are too few for a pass. Of 6 processes that grew the metal, it grew it in 3, but all of those are just old cases with one more dose. In 6 that grew an oxide or a nitride, it grew no metal, but nothing else either. For 7 precursors, its temperatures of decomposition were a mean 219 K from the published ones (42% of the absolute temperature; +162 K with its sign), or 120 K (23%; +40 K) if their carbon can become graphite, against 85 K for guessing their median. Many of the published ones are only upper bounds, and one is disputed. On the old cases, which are no test of the changes, it grew the metal in 19 of the 24 that did (RPBE in 4, and rev-vdW-DF2 in 2 if every adsorbate crowds every other), and wrongly in 3 of the 11 that didn't. It was off by 78 K (16%; +58 K) in 18 lowest reported temperatures of growth, against 47 K for guessing, and by 267 K (50%; +255 K) in 8 of decomposition, or 126 K (24%; +37 K) with graphite, against 86 K. Temperatures outside 50 to 650 °C count as those ends, and without graphite 9 of the 15 precursors didn't decompose below 650 °C. Most of the processes that grew the metal burn the ligands of Ru, Rh or Ir, and none confirms the model's growth from a chloride, or of a silicide or an aluminide.", "Against the tabulated enthalpies of 26 whole reactions of 12 precursors (halides, carbonyls and RuO₄), for each molecule of precursor, the mean absolute error was 1.57 eV (47% of the mean size) in rev-vdW-DF2, 1.59 (47%) in r²SCAN+rVV10, 1.94 (57%) in optB88-vdW and 1.76 (52%) in RPBE. Every one was too far uphill in every method, so the methods' spread doesn't show this error. VASP repeated three of them in all but RPBE, and was a further 0.05 to 0.36 eV uphill (2% to 13% of the error). In rev-vdW-DF2, 93 differences between them of over 0.3 eV (5.1 on average) were 15% off, and 95% had the right sign. So rev-vdW-DF2 missed our pass mark (0.5 eV and 15%). For 3 that burn two precursors' ligands, the mean absolute error was 5.53 eV (8.9% of the mean size) in rev-vdW-DF2, 4.46 (7.1%) in r²SCAN+rVV10, 5.67 (9.1%) in optB88-vdW and 4.88 (7.8%) in RPBE. So rev-vdW-DF2 missed our pass mark (the same).", "Against 15 barriers of small molecules on Ru, Rh, Ir and NiAl, derived from measurements (three are those of functionals that match molecular beams, one of them RPBE), the mean absolute error was 0.41 eV (46% of the mean size) in rev-vdW-DF2, 0.50 (55%) in r²SCAN+rVV10, 0.35 (39%) in optB88-vdW and 0.16 (18%) in RPBE. On average rev-vdW-DF2 put the 7 from the gas 0.56 eV (77%) too low, the 5 splittings on the surface 0.29 eV (31%) too low and the 3 recombinations 0.28 eV (22%) too high. In rev-vdW-DF2, 29 differences between them of over 0.2 eV (0.87 on average) were 58% off, and 86% had the right sign. So rev-vdW-DF2 missed our pass mark (0.2 eV and 25%, with differences under 50% off and 85% right in sign). RPBE met it. Trends between faces are barely tested. No measured case had a halogen, a precursor or a large ligand, or was on Mo or a silicide.", "Against 9 binding energies of H, O and small molecules on Ru, Rh and Ir, derived from measurements, the mean absolute error was 0.33 eV (29% of the mean size) in rev-vdW-DF2, 0.49 (43%) in r²SCAN+rVV10, 0.33 (29%) in optB88-vdW and 0.29 (25%) in RPBE. In rev-vdW-DF2, all of them were too strong. RPBE's error is mostly that of NH₃ and two alkanes, which it binds too weakly or not at all. In rev-vdW-DF2, 7 differences between them of over 0.2 eV (0.61 on average) were 25% off, and 100% had the right sign. So rev-vdW-DF2 missed our pass mark (0.2 eV and 25%, with differences under 50% off and 85% right in sign). Trends between faces are barely tested. No measured case had a halogen, a precursor or a large ligand, or was on Mo or a compound."], "this_network": {"fragments": 96, "steps": {"with a saddle": 154, "with an estimated top": 1}, "layers": 17}, "how_steps_are_given": "Each functional's list is the reaction energy and the barrier (electronic, in eV), and log10 of the rate constant per second at 200, 300 and 400 °C. All are for the bare face, and count from reactants that lie apart, so crowding changes them. A rate is the constant times each reactant's coverage, and a landing's is for one site at its dose's pressure. The bonds and the prefactor are rev-vdW-DF2's, and the prefactor goes with the electronic barrier at 300 °C. The lists of fastest steps rank only scissions, chosen transfers and desorption, and not additions or most other reverse steps, which may be faster.", "cycle": {"simulation": "rev-vdW-DF2's at 250 °C", "outcome": "growth, with solid C favoured; the deposit rises steeply with a longer dose of Ir(Me-amd)(CO)2, to several layers", "its last cycle's balance for each Ir atom, to two figures, without traces but with side reactions, which an endless supply of gas can make huge": "Ir(Me-amd)(CO)2(g) + 26 (CH3)2NNH2(g) → Ir(s) + 0.41 CH3NC(CH3)NCH2(g) + 22 CH3NCH2(g) + 0.69 CH3CN(g) + 7.7 HCN(g) + 2 CO(g) + 30 H2(g) + 5.8 N2(g) + 10 NH3(g)", "doubt": "For its gases to leave at 250 °C, the model's crowding has to weaken their binding: CH3NC(CH3)NCH2's by at least 1.1 eV. On a real face they may stay, or react in another way.", "route": "One closed route along that cycle's net flows, for one unit of Ir. Others run beside it, so its net reaction needn't be the balance. On balance this route takes up no (CH3)2NNH2.", "net": {"reaction": "Ir(Me-amd)(CO)2(g) → Ir(s) + CH3NC(CH3)NCH2(g) + 2 CO(g) + 1/2 H2(g)", "electronic energy, and free energy at 200, 300 and 400 °C with each gas at 1 bar, in eV": {"rev-vdW-DF2": [2.55, 0.64, 0.3, -0.04], "r²SCAN+rVV10": [2.72, 0.8, 0.46, 0.12], "optB88-vdW": [2.55, 0.63, 0.29, -0.05], "RPBE": [2.53, 0.61, 0.27, -0.07]}, "agreement": "The functionals agree on the sign at 300 °C, where they differ by up to 0.19 eV, or 58% of its mean size.", "by_other_methods": {"about": "Enthalpy at 298 K, partly from measurement. The gases and the solid's free atoms are in each method, in Gaussians, with rev-vdW-DF2's vibrations. The atoms condense by their elements' measured enthalpies of sublimation (CRC Handbook, 2000), and a compound forms from its elements in rev-vdW-DF2. It has no spin–orbit coupling, whose lowering of a heavy atom would put deposition further downhill. No rate or simulation uses it. Against the tabulated enthalpies of 12 reductions of gaseous halides and oxides by H₂, the mean absolute error was 0.46 eV (20% of the mean size) in ωB97M-V, 0.55 (23%) in ωB97M(2) and 0.35 (15%) in CCSD(T). So ωB97M-V missed our pass mark (0.5 eV and 15%). On the 26 reactions by which the slabs' methods were checked, the mean absolute error was 0.72 eV (21% of the mean size) in ωB97M-V, 0.85 (25%) in ωB97M(2) and 0.32 (9.4%) in CCSD(T). On the 3 that burn ligands, the mean absolute error was 1.68 eV (2.7% of the mean size) in ωB97M-V, 1.68 (2.7%) in ωB97M(2) and 0.32 (2.1%) in CCSD(T) (on the 1 that gave a value). No scored case had Rh or Ir.", "enthalpy_at_25_°C_eV": {"CCSD(T)": 2.01, "ωB97M-V": 1.7, "ωB97M(2)": 2.52}}}, "doses": [{"dose": "Ir(Me-amd)(CO)2", "sum": "Ir(Me-amd)(CO)2(g) → Ir(s) + CH3NC(CH3)NCH2(g) + 2 CO(g) + 1/2 H2(g)", "steps": [{"step": "Ir(Me-amd)(CO)2(g) → Ir(Me-amd)(CO)2*", "rev-vdW-DF2": [-3.39, 0.0, 3.6, 3.6, 3.6], "r²SCAN+rVV10": [-3.96, 0.0, 3.6, 3.6, 3.6], "optB88-vdW": [-3.36, 0.0, 3.6, 3.6, 3.6], "RPBE": [-1.46, 0.0, 3.6, 3.6, 3.6]}, {"step": "Ir(Me-amd)(CO)2* → Ir(CH3NC(CH3)NCH2)(CO)2* + H*", "rev-vdW-DF2": [-0.35, 0.47, 6.1, 6.7, 7.1], "r²SCAN+rVV10": [-0.49, 0.4, 6.9, 7.3, 7.6], "optB88-vdW": [-0.21, 0.52, 5.6, 6.3, 6.8], "RPBE": [0.4, 1.27, -2.5, -0.4, 1.1], "bonds_at_the_saddle": "C–H 1.64 Å", "log10_prefactor": 10.8}, {"step": "Ir(CH3NC(CH3)NCH2)(CO)2* → Ir(CO)2* + CH3NC(CH3)NCH2*", "rev-vdW-DF2": [-0.12, 0.28, 9.3, 9.9, 10.2], "r²SCAN+rVV10": [-0.11, 0.29, 9.2, 9.7, 10.1], "optB88-vdW": [-0.2, 0.27, 9.4, 10.0, 10.3], "RPBE": [-0.58, 0.25, 9.6, 10.1, 10.5], "bonds_at_the_saddle": "Ir–C 2.21 Å", "log10_prefactor": 12.3}, {"step": "CH3NC(CH3)NCH2* → CH3NC(CH3)NCH2(g)", "rev-vdW-DF2": [3.32, 3.32, -14.9, -9.0, -4.8], "r²SCAN+rVV10": [3.77, 3.77, -19.8, -13.0, -8.2], "optB88-vdW": [3.23, 3.23, -13.9, -8.1, -4.1], "RPBE": [1.62, 1.62, 3.2, 6.0, 8.0], "log10_prefactor": 20.2}, {"step": "Ir(CO)2* → Ir(CO)* + CO*", "rev-vdW-DF2": [-0.04, 0.29, 9.3, 9.8, 10.2], "r²SCAN+rVV10": [-0.11, 0.22, 10.0, 10.4, 10.7], "optB88-vdW": [-0.03, 0.3, 9.2, 9.7, 10.1], "RPBE": [0.04, 0.43, 7.8, 8.6, 9.2], "bonds_at_the_saddle": "Ir–C 2.98 Å", "log10_prefactor": 12.4}, {"step": "Ir(CO)* → Ir* + CO*", "rev-vdW-DF2": [0.11, 0.48, 7.4, 8.2, 8.8], "r²SCAN+rVV10": [0.08, 0.45, 7.6, 8.4, 9.0], "optB88-vdW": [0.12, 0.52, 6.9, 7.9, 8.5], "RPBE": [0.26, 0.73, 4.7, 6.0, 7.0], "bonds_at_the_saddle": "Ir–C 2.27 Å", "log10_prefactor": 12.4}, {"step": "CO* → CO(g)", "times": "2", "rev-vdW-DF2": [2.18, 2.18, -6.5, -2.7, 0.0], "r²SCAN+rVV10": [2.43, 2.43, -9.2, -4.8, -1.8], "optB88-vdW": [2.13, 2.13, -6.0, -2.3, 0.4], "RPBE": [1.8, 1.8, -2.5, 0.7, 2.9], "log10_prefactor": 16.5}, {"step": "2 H* → H2*", "times": "1/2", "rev-vdW-DF2": [0.96, 1.01, 4.0, 6.0, 7.3], "r²SCAN+rVV10": [1.18, 1.19, 2.2, 4.4, 6.0], "optB88-vdW": [0.88, 0.95, 4.7, 6.5, 7.8], "RPBE": [0.77, 0.93, 4.9, 6.7, 7.9], "bonds_at_the_saddle": "H–H 0.76 Å", "log10_prefactor": 14.9}, {"step": "H2* → H2(g)", "times": "1/2", "rev-vdW-DF2": [0.05, 0.05, 11.1, 11.0, 11.0], "r²SCAN+rVV10": [0.06, 0.06, 11.0, 10.9, 10.9], "optB88-vdW": [0.06, 0.06, 11.0, 10.9, 10.9], "RPBE": [-0.02, 0.0, 11.8, 11.6, 11.5], "log10_prefactor": 11.4}, {"step": "Ir* → Ir(s)", "reaction_energy_eV": {"rev-vdW-DF2": -1.83, "r²SCAN+rVV10": -1.93, "optB88-vdW": -1.73, "RPBE": -1.72}}]}]}, "competing_reactions": {"fastest_steps_of_each_reactant_and_ligand": {"Ir(Me-amd)(CO)2*": [{"step": "Ir(Me-amd)(CO)2* → Ir(Me-amd)(CO)* + CO*", "rev-vdW-DF2": [-0.36, 0.07, 8.9, 9.0, 9.0], "r²SCAN+rVV10": [-0.52, 0.0, 10.0, 9.9, 9.8], "optB88-vdW": [-0.37, 0.14, 8.1, 8.3, 8.4], "RPBE": [0.11, 0.82, 0.9, 2.3, 3.4], "bonds_at_the_saddle": "Ir–C 2.39 Å", "log10_prefactor": 9.5}, {"step": "Ir(Me-amd)(CO)2* → Ir(CO)2* + Me-amd*", "note": "Its top is the highest of several saddles.", "rev-vdW-DF2": [-0.12, 0.31, 7.0, 7.6, 8.0], "r²SCAN+rVV10": [-0.17, 0.24, 7.7, 8.2, 8.5], "optB88-vdW": [-0.16, 0.33, 6.8, 7.4, 7.9], "RPBE": [-0.07, 0.81, 1.7, 3.2, 4.3], "bonds_at_the_saddle": "Ir–N 2.21 Å", "log10_prefactor": 10.3}, {"step": "Ir(Me-amd)(CO)2* → Ir(CH3NC(CH3)NCH2)(CO)2* + H*", "values": "as above"}, {"step": "Ir(Me-amd)(CO)2* → Ir(Me-amd)(CO)2(g)", "rev-vdW-DF2": [3.39, 3.39, -16.7, -10.5, -6.2], "r²SCAN+rVV10": [3.96, 3.96, -22.7, -15.5, -10.4], "optB88-vdW": [3.36, 3.36, -16.3, -10.2, -6.0], "RPBE": [1.46, 1.46, 3.9, 6.5, 8.3], "log10_prefactor": 19.3}], "(CH3)2NNH2*": [{"step": "(CH3)2NNH2* → N(CH3)2* + NH2*", "rev-vdW-DF2": [-0.88, 0.2, 11.5, 11.8, 12.0], "r²SCAN+rVV10": [-0.96, 0.29, 10.6, 11.0, 11.3], "optB88-vdW": [-0.86, 0.17, 11.9, 12.1, 12.2], "RPBE": [-0.81, 0.2, 11.5, 11.8, 12.0], "bonds_at_the_saddle": "N–N 1.90 Å", "log10_prefactor": 13.5}, {"step": "(CH3)2NNH2* → CH3N(CH2)NH2* + H*", "rev-vdW-DF2": [-0.43, 0.74, 7.0, 8.1, 8.9], "r²SCAN+rVV10": [-0.52, 0.77, 6.7, 7.9, 8.7], "optB88-vdW": [-0.35, 0.8, 6.3, 7.6, 8.4], "RPBE": [-0.29, 0.68, 7.5, 8.6, 9.3], "bonds_at_the_saddle": "C–H 1.52 Å", "log10_prefactor": 14.6}, {"step": "(CH3)2NNH2* → (CH3)2NNH2(g)", "rev-vdW-DF2": [1.85, 1.85, -0.4, 2.8, 5.0], "r²SCAN+rVV10": [2.19, 2.19, -4.1, -0.2, 2.4], "optB88-vdW": [1.83, 1.83, -0.2, 3.0, 5.2], "RPBE": [0.47, 0.47, 13.0, 13.1, 13.1], "log10_prefactor": 19.0}], "Me-amd*": [{"step": "Me-amd* → CH3NC(CH3)NCH2* + H*", "rev-vdW-DF2": [-0.35, 0.68, 7.0, 8.0, 8.8], "r²SCAN+rVV10": [-0.44, 0.63, 7.5, 8.5, 9.2], "optB88-vdW": [-0.25, 0.82, 5.5, 6.8, 7.7], "RPBE": [-0.11, 0.92, 4.4, 5.9, 7.0], "bonds_at_the_saddle": "C–H 1.41 Å", "log10_prefactor": 14.0}], "CO*": [{"step": "CO* → CO(g)", "values": "as above"}, {"step": "CO* → C* + O*", "rev-vdW-DF2": [1.25, 3.12, -20.5, -14.8, -10.8], "r²SCAN+rVV10": [1.18, 3.24, -21.8, -15.9, -11.8], "optB88-vdW": [1.36, 3.23, -21.7, -15.8, -11.7], "RPBE": [1.66, 3.49, -24.5, -18.1, -13.6], "bonds_at_the_saddle": "C–O 1.82 Å", "log10_prefactor": 12.6}]}, "the_precursor_alone": {"about": "One dose and purge of the precursor on the clean face at 400 °C, in rev-vdW-DF2's simulation.", "gases_given_off_less_taken_up_per_nm2": {"CO(g)": 350, "Ir(Me-amd)(CO)2(g)": -180, "H2(g)": 150, "CH3NC(CH3)NCH2(g)": 140, "HCN(g)": 39, "CH3CN(g)": 38, "C2H2(g)": 16}, "left_on_each_nm2": {"C*": 3.0, "CH*": 1.3, "C2*": 1.0, "CHC*": 0.31}, "one_of_its_routes": "Ir(Me-amd)(CO)2(g) → Ir(s) + CH3NC(CH3)NCH2(g) + 2 CO(g) + 1/2 H2(g)", "steps": [{"step": "Ir(Me-amd)(CO)2(g) → Ir(Me-amd)(CO)2*", "values": "as above"}, {"step": "Ir(Me-amd)(CO)2* → Ir(Me-amd)(CO)* + CO*", "values": "as above"}, {"step": "Ir(Me-amd)(CO)* → Ir(Me-amd)* + CO*", "rev-vdW-DF2": [0.04, 0.57, 8.9, 9.9, 10.7], "r²SCAN+rVV10": [0.1, 0.67, 7.8, 9.1, 10.0], "optB88-vdW": [0.02, 0.54, 9.3, 10.3, 11.0], "RPBE": [-0.7, 0.0, 13.0, 13.1, 13.1], "bonds_at_the_saddle": "Ir–C 2.47 Å", "log10_prefactor": 15.0}, {"step": "Ir(Me-amd)* → Ir* + Me-amd*", "rev-vdW-DF2": [0.26, 0.58, 4.8, 5.9, 6.6], "r²SCAN+rVV10": [0.22, 0.55, 5.0, 6.0, 6.8], "optB88-vdW": [0.27, 0.55, 5.0, 6.0, 6.8], "RPBE": [0.82, 1.25, -2.4, -0.1, 1.6], "bonds_at_the_saddle": "Ir–N 2.60 Å", "log10_prefactor": 10.9}, {"step": "Me-amd* → CH3NC(CH3)NCH2* + H*", "values": "as above"}, {"step": "CH3NC(CH3)NCH2* → CH3NC(CH3)NCH2(g)", "values": "as above"}, {"step": "CO* → CO(g)", "times": "2", "values": "as above"}, {"step": "2 H* → H2*", "times": "1/2", "values": "as above"}, {"step": "H2* → H2(g)", "times": "1/2", "values": "as above"}, {"step": "Ir* → Ir(s)", "values": "as above"}]}, "by_thermodynamics": {"about": "Each reactant's most favourable overall reaction by itself or with the film, whatever its rate, among the calculated solids and this network's gases, by rev-vdW-DF2's free energy at 300 °C.", "Ir(Me-amd)(CO)2": {"reaction": "Ir(Me-amd)(CO)2(g) → Ir(s) + 11/4 C(s) + CO2(g) + N2(g) + 9/4 CH4(g)", "electronic energy, and free energy at 200, 300 and 400 °C with each gas at 1 bar, in eV": {"rev-vdW-DF2": [-2.71, -4.66, -5.02, -5.37], "r²SCAN+rVV10": [-2.84, -4.79, -5.15, -5.5], "optB88-vdW": [-2.67, -4.62, -4.98, -5.33], "RPBE": [-2.54, -4.49, -4.85, -5.2]}, "agreement": "The functionals agree on the sign at 300 °C, where they differ by up to 0.30 eV, or 6% of its mean size."}, "(CH3)2NNH2": {"reaction": "(CH3)2NNH2(g) → N2(g) + 2 CH4(g)", "electronic energy, and free energy at 200, 300 and 400 °C with each gas at 1 bar, in eV": {"rev-vdW-DF2": [-1.71, -3.26, -3.54, -3.81], "r²SCAN+rVV10": [-1.76, -3.32, -3.59, -3.87], "optB88-vdW": [-1.83, -3.38, -3.66, -3.94], "RPBE": [-2.3, -3.86, -4.13, -4.41]}, "agreement": "The functionals agree on the sign at 300 °C, where they differ by up to 0.59 eV, or 16% of its mean size."}}, "decomposition_in_the_gas": {"method": "Single points in Gaussian bases in our DFT code, on PBE0-D3(BJ) structures, for the single steps that a search with the learned potential OrbMol-v2 found likeliest. Saddles have transition-state theory's rates, and bonds that break without one a ceiling, from rejoining at every collision. The rates are for 10 Pa of the vapour in 100 Pa of N2, and are forward ones alone, so less is lost where the products rejoin. Surfaces, chains and routes of several steps aren't counted, and can be far faster. Against 5 measured rates of silanes' and aluminium alkyls' eliminations at high pressure, the rates were off by a mean factor of 18.1 in ωB97M-V, 19.8 in PBE0-D3(BJ) and 86.0 in r²SCAN-D4. As free-energy barriers, in ωB97M-V, 8 differences between them of over 0.2 eV (0.68 on average) were 29% off, and 100% had the right sign. So ωB97M-V missed our pass mark (tenfold, with differences under 50% off and 85% right in sign). No transition metal's rate was checked, nor the slowing at low pressure. These rates aren't in the simulation.", "Ir(Me-amd)(CO)2": {"fastest_at_400_°C": "Ir(Me-amd)(CO)2 → Ir(Me-amd)(CO) + CO", "log10 of a ceiling on the calculated channels' forward rate per second at 200, 300 and 400 °C": {"ωB97M-V": [-10.6, -5.5, -1.9], "PBE0-D3(BJ)": [-13.8, -8.2, -4.2], "r²SCAN-D4": [-14.9, -9.1, -5.0], "ωB97M(2)": [-12.5, -7.1, -3.3], "CCSD(T)": [-11.4, -6.2, -2.5]}}, "(CH3)2NNH2": {"fastest_at_400_°C": "(CH3)2NNH2 → N(CH3)2 + NH2", "log10 of a ceiling on the calculated channels' forward rate per second at 200, 300 and 400 °C": {"ωB97M-V": [-9.6, -4.9, -1.7], "PBE0-D3(BJ)": [-8.5, -4.0, -1.1], "r²SCAN-D4": [-6.3, -2.5, 0.1], "ωB97M(2)": [-10.2, -5.3, -2.0], "CCSD(T)": [-9.4, -4.7, -1.6]}}}}, "simulated_growth": {"about": "Simulated every 25 °C. Growth is the metal's atoms a nm² in the last cycle, and counts from 0.15. It's unlimited, as in chemical vapour deposition, if it's over 30 or if a dose of the precursor by itself still deposits over a quarter as much after 200 to 1,900 s of it, on the shared steps, which lack any traps or routes that this cycle's add. That deposit may then still be changing, by tenfold or more. What one reactant deposits otherwise is named at about that share, and etching is a net loss of the metal. Such rates assume an endless supply of gas. Self-limited growth needn't be saturated, since the cycle may clear the residues that stop a reactant by itself. A window is where growth is self-limited, the metal's share of the deposit is within 9 at.% of the film's, the precursor doesn't go on depositing with its residues, and no foreign solid is named. One is named only if it's favoured at the end of every dose (in unlimited growth, of the precursor's), among the elements and the incomplete set of compounds, nearly all binary, that were calculated. The face also has to hold over one atom a nm² of each of its foreign elements, even if only in whole ligands, so a solid may be favoured within a window too. Of several, the one that gains most for each of its atoms is named, though another may be more stable. Wherever growth passed those tests as self-limited, up to five cycles were also run with the precursor's dose 100 times as long, and likewise with that of any co-reactant with Al or Zn. The precursor's part of a deposit is its metal, and that co-reactant's is all the rest. Unless that part was then under 4.5 atoms a nm², or under 7.5 times the usual growth, whole runs followed with the dose 10 and 100 times as long, and one that swings gives its mean. A rise from one length to the next is steep if each usual dose's length adds over 0.15 atoms a nm², and over a quarter of the usual growth. Growth doesn't count as self-limited where that part passes 45 atoms a nm² (80 for the precursor on a metal, with a co-reactant of Si or B, or with one of Al or Zn where the precursor alone deposits under 0.15) with or after a steep rise, even if it then levels off. Where the hundredfold dose gave under 45, but over 13.5 and over 22.5 times the usual growth, a dose 1,000 times as long was run too, which counts only if its own rise is steep. All those runs start from the clean face, which a longer dose can poison sooner, so a rise can be missed. The amounts are given up to 400 °C, and not for the further runs. All four functionals put every checked deposition from a halide, a carbonyl or RuO4 too far uphill, by about half of its enthalpy's mean size, so a lack of growth, or etching, may be false even where they agree.", "doubt": "The precursor's carbon has no sink in the model's main runs, so any that stays shuts the face, and limits the growth by assumption. A lack of deposition by the precursor alone, or a window's upper end, is therefore no sign that it's stable. In the other limit, if its carbon can also become graphite with no barrier, which may be too easy, the precursor alone first goes on depositing at 175 °C in rev-vdW-DF2. Only bare C atoms and chains become graphite, so any other fragments can jam the face, and delay that by over 100 K. Growth counts as self-limited at 200 to 225 and 300 °C in rev-vdW-DF2; 225 to 325 °C in r²SCAN+rVV10, though it's unlimited at a lower temperature. Only thresholds tell the two apart, so it may still rise in step with the dose.", "rev-vdW-DF2": {"outcomes": {"50 to 150 °C": "no growth of Ir, with solid C favoured", "175 °C": "unlimited growth, with solid C favoured", "200 to 225 °C": "self-limited growth, with solid C favoured", "250 to 275 °C": "growth, with solid C favoured; the deposit rises steeply with a longer dose of Ir(Me-amd)(CO)2, to several layers", "300 °C": "self-limited growth, with solid C favoured", "325 to 650 °C": "unlimited growth, with solid C favoured"}, "°C": [100, 150, 200, 250, 300, 350, 400], "Ir in a cycle": [0.028, 0.075, 0.77, 5.5, 22, 46, 180], "Ir from the precursor alone, with no sink for its carbon": [0.025, 0.022, 0.056, 0.21, 2.4, 26, 170], "Ir from the precursor alone, if its residues can form solids, and its carbon graphite, with no barrier": [0.025, 0.026, 0.55, 5.0, 35, 300, 1600], "atoms a nm² in a cycle with longer doses of Ir(Me-amd)(CO)2": {"200 °C": {"times as long": [1, 10, 100, 1000], "Ir": [0.77, 3.8, 23, 86]}, "225 °C": {"times as long": [1, 10, 100], "Ir": [2.5, 10, 41]}, "250 °C": {"times as long": [1, 10, 100], "Ir": [5.5, 22, 56]}, "275 °C": {"times as long": [1, 10, 100], "Ir": [11, 37, 94]}, "300 °C": {"times as long": [1, 10, 100], "Ir": [22, 49, 230]}}, "still_changing_in_the_last_cycle": "100 °C", "C left in broken ligands by its first dose": [7.5, 12, 14, 8.9, 11, 11, 7.0], "at_150_°C_where_the_cycles_give_no_growth": {"left_on_each_nm2": {"N*": 7.0, "CHNC(CH3)NC*": 3.0, "CNH2*": 0.39, "CHCNCH*": 0.3}, "most_limiting_step": "Ir(Me-amd)(CO)2* → Ir(CH3NC(CH3)NCH2)(CO)2* + H*, in the dose and purge of Ir(Me-amd)(CO)2. Its barrier on the bare face is 0.47 eV. Made ten times faster both ways, it raises the growth a few cycles later from 0.076 to 0.29, the most of 24 tried that pile up no residue. Over the last 20 of 200 more cycles the mean growth is 0.28 with that haste, and 0.082 without."}}, "r²SCAN+rVV10": {"outcomes": {"50 to 175 °C": "no growth of Ir, with solid C favoured", "200 °C": "unlimited growth, with solid C favoured", "225 to 325 °C": "self-limited growth, with solid C favoured", "350 to 650 °C": "unlimited growth, with solid C favoured"}, "°C": [100, 150, 200, 250, 300, 350, 400], "Ir in a cycle": [0.0063, 0.037, 0.21, 2.7, 6.5, 13, 35], "Ir from the precursor alone, with no sink for its carbon": [0.0091, 0.0076, 0.072, 0.11, 0.45, 3.7, 28], "Ir from the precursor alone, if its residues can form solids, and its carbon graphite, with no barrier": [0.0091, 0.008, 0.12, 1.4, 6.5, 52, 450], "atoms a nm² in a cycle with longer doses of Ir(Me-amd)(CO)2": {"225 °C": {"times as long": [1, 10, 100], "Ir": [0.7, 2.5, 15]}, "250 °C": {"times as long": [1, 10, 100], "Ir": [2.7, 6.7, 26]}, "300 °C": {"times as long": [1, 10, 100], "Ir": [6.5, 16, 52]}, "325 °C": {"times as long": [1, 10, 100], "Ir": [10, 21, 110]}}, "C left in broken ligands by its first dose": [8.1, 9.5, 15, 13, 7.8, 12, 8.5], "at_175_°C_where_the_cycles_give_no_growth": {"left_on_each_nm2": {"N*": 6.8, "CHNC(CH3)NC*": 3.6, "CHCNCH*": 0.12, "NH*": 0.1}, "most_limiting_step": "Ir(Me-amd)(CO)2* → Ir(CH3NC(CH3)NCH2)(CO)2* + H*, in the dose and purge of Ir(Me-amd)(CO)2. Its barrier on the bare face is 0.40 eV. Made ten times faster both ways, it raises the growth a few cycles later from 0.071 to 0.22, the most of 18 tried that pile up no residue. Over the last 20 of 200 more cycles the mean growth is 0.21 with that haste, and 0.069 without."}}, "optB88-vdW": {"outcomes": {"50 to 150 °C": "no growth of Ir, with solid C favoured", "175 to 200 °C": "unlimited growth, with solid C favoured", "225 to 275 °C": "growth, with solid C favoured; the deposit rises steeply with a longer dose of Ir(Me-amd)(CO)2, to several layers", "300 to 650 °C": "unlimited growth, with solid C favoured"}, "°C": [100, 150, 200, 250, 300, 350, 400], "Ir in a cycle": [0.019, 0.061, 0.88, 8.0, 61, 160, 410], "Ir from the precursor alone, with no sink for its carbon": [0.03, 0.064, 0.26, 1.4, 19, 120, 400], "Ir from the precursor alone, if its residues can form solids, and its carbon graphite, with no barrier": [0.03, 0.079, 0.9, 8.7, 76, 370, 1100], "atoms a nm² in a cycle with longer doses of Ir(Me-amd)(CO)2": {"225 °C": {"times as long": [1, 10, 100], "Ir": [2.6, 18, 110]}, "250 °C": {"times as long": [1, 10, 100], "Ir": [8.0, 62, 300]}, "275 °C": {"times as long": [1, 10, 100], "Ir": [25, 170, 700]}}, "still_changing_in_the_last_cycle": "100 °C", "C left in broken ligands by its first dose": [7.2, 12, 13, 9.6, 10, 10, 5.7], "at_150_°C_where_the_cycles_give_no_growth": {"left_on_each_nm2": {"N*": 6.8, "CHNC(CH3)NC*": 2.7, "CNH*": 0.73, "CHCNCH*": 0.54}, "most_limiting_step": "Ir(Me-amd)(CO)2* → Ir(CH3NC(CH3)NCH2)(CO)2* + H*, in the dose and purge of Ir(Me-amd)(CO)2. Its barrier on the bare face is 0.52 eV. Made ten times faster both ways, it raises the growth a few cycles later from 0.061 to 0.34, the most of 22 tried that pile up no residue. Over the last 20 of 200 more cycles the mean growth is 0.31 with that haste, and 0.063 without."}}, "RPBE": {"outcomes": {"50 to 250 °C": "no growth of Ir, with solid C favoured", "275 to 350 °C": "growth, with solid C favoured; the deposit rises steeply with a longer dose of Ir(Me-amd)(CO)2, to several layers", "375 to 650 °C": "growth; the deposit rises steeply with a longer dose of Ir(Me-amd)(CO)2, to several layers"}, "°C": [100, 150, 200, 250, 300, 350, 400], "Ir in a cycle": [0.0075, 0.035, 0.018, 0.13, 1.1, 3.0, 4.8], "Ir from the precursor alone, with no sink for its carbon": [0, 0.019, 0.15, 0.12, 0.051, 0.049, 0.048], "Ir from the precursor alone, if its residues can form solids, and its carbon graphite, with no barrier": [0, 0.019, 0.22, 0.42, 1.0, 0.14, 0.14], "atoms a nm² in a cycle with longer doses of Ir(Me-amd)(CO)2": {"275 °C": {"times as long": [1, 10, 100, 1000], "Ir": [0.44, 4.5, 39, 200]}, "300 °C": {"times as long": [1, 10, 100], "Ir": [1.1, 7.9, 50]}, "325 °C": {"times as long": [1, 10, 100], "Ir": [2.2, 11, 53]}, "350 °C": {"times as long": [1, 10, 100], "Ir": [3.0, 13, 52]}, "375 °C": {"times as long": [1, 10, 100], "Ir": [3.5, 15, 52]}, "400 °C": {"times as long": [1, 10, 100], "Ir": [4.8, 18, 53]}}, "still_changing_in_the_last_cycle": "175 to 200 °C", "earlier_cycles_that_did_grow_where_the_last_doesn't,_if_ten_or_more": {"200 °C": 37, "225 °C": 14, "250 °C": 14}, "C left in broken ligands by its first dose": [0.17, 0.79, 1.4, 1.4, 1.7, 1.2, 0.97], "at_250_°C_where_the_cycles_give_no_growth": {"left_on_each_nm2": {"N*": 5.2, "CNH*": 2.7, "CN*": 0.15}, "most_limiting_step": "CN* + H* → HCN*, in the dose and purge of (CH3)2NNH2. Its barrier on the bare face is 1.02 eV. Made ten times faster both ways, it raises the growth a few cycles later from 0.13 to 0.75, the most of 30 tried that pile up no residue. Over the last 20 of 200 more cycles the mean growth is 0.75 with that haste, and 0.13 without."}}, "rev-vdW-DF2, if every adsorbate crowds every other": {"50 to 75 °C": "no growth of Ir", "100 to 125 °C": "no growth of Ir, with solid C favoured", "150 to 650 °C": "unlimited growth, with solid C favoured"}}, "one_simulated_cycle": {"about": "Cycle 19 of rev-vdW-DF2's simulation at 250 °C, on each nm². Only the largest amounts are given.", "doses": [{"dose": "Ir(Me-amd)(CO)2", "gases_given_off_less_taken_up": {"CO(g)": 11, "H2(g)": 8.5, "Ir(Me-amd)(CO)2(g)": -5.5, "HCN(g)": 2.7, "CH3CN(g)": 2.4, "CH3NC(CH3)NCH2(g)": 2.3}, "left_after_its_purge": {"N*": 4.1, "CN*": 1.4, "CH*": 1.0, "CHNC(CH3)NC*": 0.83, "C*": 0.58, "CHCNCH*": 0.41}}, {"dose": "(CH3)2NNH2", "gases_given_off_less_taken_up": {"H2(g)": 150, "(CH3)2NNH2(g)": -140, "CH3NCH2(g)": 120, "NH3(g)": 55, "HCN(g)": 39, "N2(g)": 32, "CH3CN(g)": 1.4}, "left_after_its_purge": {"N*": 4.7, "CN*": 0.97, "CNH*": 0.9, "C*": 0.32, "CH*": 0.16}}]}, "simulated_window_up_to_400_°C": {"rev-vdW-DF2": "none", "r²SCAN+rVV10": "none", "optB88-vdW": "none", "RPBE": "none", "agreement": "No functional has one.", "rev-vdW-DF2, if every adsorbate crowds every other": "none", "self-limited growth, without the window's other conditions": {"rev-vdW-DF2": "200 to 225 and 300 °C", "r²SCAN+rVV10": "225 to 325 °C", "optB88-vdW": "none", "RPBE": "none"}}}